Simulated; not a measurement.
{"formula": "YMo6S8", "space_group": "R-3", "property": "core-level binding energy in X-ray photoemission", "of": {"line": "Mo 3d5/2"}, "method": {"name": "HSE06 without the valence electrons' spin–orbit coupling, with a core electron lifted to the Fermi level on one atom in a supercell of 30 atoms, and the valence electrons relaxed (ΔSCF)", "program": "dft", "known_error": "In our tests without moments, this calculation in HSE06 put 15 measured lines of elements past Ti too low by 0.4 to 2.8 eV, so only differences between one element's crystals should be set against measurements."}, "notes": ["The energies are the calculation's own, with no measured line to set their scale. In the supercell, the DFT code's search for a lower state of the electrons was off. Satellites, vibrations and surfaces are left out."], "structure": {"cell": {"a": 9.141, "c": 11.316}, "sites": [["Y", "3a", 0, 0, 0], ["Mo", "18f", 0.0177, 0.1753, 0.4023], ["S", "6c", 0, 0, 0.2382], ["S", "18f", 0.0013, 0.622, 0.7488]], "relaxed_in": "r²SCAN", "starting_structure": "a calculated one from the Materials Project"}, "values": {"binding_energy_from_the_fermi_level_eV": 226.2, "counted_from": "the Fermi level"}, "ground_state": {"method": "r²SCAN", "program": "dft", "energy_above_hull_meV_per_atom": 0, "magnetic_order": "none"}, "notes_on_the_results": {"notes": ["The same calculation in plain r²SCAN gives 227.93 eV. Part of that difference is the core's own, and alike in all of the element's crystals.", "The remaining notes are on the crystal's structure and ground state.", "The ground state's Fermi level lies about 0.2 eV below a gap of about 1.1 eV, with 1 hole between them for every 15 atoms."]}, "run_times": {"this_property": ["HSE06 single point (15 atoms, 100 k-points): 29 s on 16 vCPUs (AMD EPYC).", "HSE06 ΔSCF core-level binding energy from a ground state and a spin-polarised core-hole run (30 atoms, 50 k-points): 48 min on 32 vCPUs (Intel Xeon).", "r²SCAN single point (15 atoms, 100 k-points): 13 s on 4 vCPUs (Intel Xeon).", "r²SCAN ΔSCF core-level binding energy from a ground state and a spin-polarised core-hole run (30 atoms, 50 k-points): 2.0 min on 16 vCPUs (AMD EPYC).", "Together these used 26 vCPU-hours."]}}